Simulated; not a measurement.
{"formula": "ScZnInSn", "space_group": "Pmmm", "property": "plasma frequency and Fermi velocity", "method": {"name": "r²SCAN", "program": "The DFT code and BoltzTraP2 26.3.1", "known_error": "In our tests on 28 metals, its plasma frequencies missed the measured ones by 13% in the median and were mostly too high, most of all in the magnets Fe and FeSn, at 1.7 and 2.6 times the measured."}, "notes": ["BoltzTraP2 interpolated the bands from 2772 irreducible k-points. The sums over the Fermi surface are at 300 K, without spin–orbit coupling. The plasma frequency is Drude's, unscreened. All electrons are taken to have one mean free path λ, which isn't calculated. Correlations that make electrons heavier are left out.", "The remaining notes are on the crystal's structure and ground state.", "r²SCAN puts grey tin, the reference for Sn, about 0.1 eV per atom too far below white tin, the metal (against the real difference in Mehl et al., arXiv:2010.07168). So a metal's formation energy can be about 0.1 eV too high for each Sn atom, as our fit to measured intermetallics also finds, with a wide scatter. That changes its energy above the hull only where elemental Sn is a competing phase."], "values": {"plasma_frequency_eV": 6.08, "rms_fermi_velocity_1e5_m_per_s": 7.75, "resistivity_times_mean_free_path_1e-16_ohm_m2": 11.4, "lowest_plasma_frequency_eV": 5.89, "highest_plasma_frequency_eV": 6.2, "resistivity_times_mean_free_path_along_best_axis_1e-16_ohm_m2": 10.9, "resistivity_times_mean_free_path_along_worst_axis_1e-16_ohm_m2": 12.0}, "structure": {"cell": {"a": 4.252, "b": 4.306, "c": 4.521}, "sites": [["Sc", "1a", 0, 0, 0], ["Zn", "1g", 0, 0.5, 0.5], ["In", "1d", 0.5, 0, 0.5], ["Sn", "1f", 0.5, 0.5, 0]], "relaxed_in": "r²SCAN", "starting_structure": "a calculated one from the Alexandria database"}, "ground_state": {"method": "r²SCAN", "program": "dft", "energy_above_hull_meV_per_atom": 47, "magnetic_order": "none"}, "notes_on_the_results": {"notes": ["The plasma frequency is 6.20 eV along b, 6.14 along a and 5.89 along c, with a root mean square of 6.08. On their own k-mesh, these sums have 0.49 states per eV and atom at the Fermi level.", "The resistivity times λ is 10.9 × 10⁻¹⁶ Ω m² along b, 11.4 along a and 12.0 along c, with a harmonic mean of 11.4."]}, "run_times": {"this_property": ["r²SCAN single point with band energies, 5 runs (4 atoms, 560 k-points): from 10 s (bands at 164 k-points) to 18 s (bands at 320 k-points) on 4 vCPUs (AMD EPYC), summing to 67 s.", "r²SCAN single point with band energies, 2 runs (4 atoms, 560 k-points): 10 s (bands at 1,024 k-points) and 14 s (bands at 2,772 k-points) on 16 vCPUs (AMD EPYC).", "BoltzTraP2, band interpolation and Boltzmann transport, 4 runs (4 atoms): from 5 s (3 bands, 164 irreducible k-points) to 67 s (4 bands, 2,772 irreducible k-points) on 4 vCPUs (AMD EPYC), summing to 91 s.", "Together these used 17 vCPU-minutes."]}}